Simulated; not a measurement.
{"formula": "Y4O4Se3", "space_group": "Amm2", "property": "lattice thermal conductivity", "of": {"temperature_K": 300}, "method": {"name": "the phonons' Boltzmann equation by relaxation times, with three-phonon and isotope scattering, and wave-like tunnelling between branches, on forces from r²SCAN", "program": "The DFT code and phono3py 4.13, with our own scripts for the force constants", "known_error": "In our tests near 300 K, some in PBEsol, crystals that were too anharmonic for this method or had imaginary modes came out at 0.3 to 4 times the measured value."}, "notes": ["The crystal is taken as perfectly ordered, and any mixing of its elements on one kind of site, as in a solid solution, would usually lower the conductivity, and greatly if their masses differ widely.", "An element's sites are numbered in the order in which the structure lists them.", "Wavevectors q are in the reciprocal axes of the conventional cell.", "The remaining notes are on the crystal's structure and ground state.", "The gap in r²SCAN is typically 20 to 30% too narrow, by our tests."], "caution": "Some of these results are doubtful; see the notes after them.", "structure": {"cell": {"a": 8.306, "b": 3.843, "c": 12.414}, "sites": [["Y", "2a", 0, 0, 0], ["Y", "2b", 0.5, 0, 0.016], ["Y", "4c", 0.2378, 0, 0.676], ["O", "2a", 0, 0, 0.5861], ["O", "2b", 0.5, 0, 0.6126], ["O", "4c", 0.2451, 0, 0.0816], ["Se", "2a", 0, 0, 0.3105], ["Se", "4c", 0.3521, 0, 0.3504]], "relaxed_in": "r²SCAN", "starting_structure": "a calculated one from the Alexandria database"}, "values": {"conductivity_W_per_m_K": null}, "ground_state": {"method": "r²SCAN", "program": "dft", "energy_above_hull_meV_per_atom": 1, "magnetic_order": "none"}, "notes_on_the_results": {"notes": ["The conductivity isn't settled, since the fitted force constants give imaginary phonons, among them one of 11i cm⁻¹ at q = (0, 1/2, 1/2) (in the Brillouin zone of Amm2), moving the atoms mostly along a, with 100% of its kinetic energy on Se (65% on Se2 and 35% on Se1), so the crystal may be unstable at 0 K in this method, though the error from the fit or the k-points can be as large in a soft mode.", "With the imaginary modes simply left out, phono3py gives 5.1 W/(m K) at 300 K, as a mean over directions, with principal values from 2.5 to 6.8. That is by relaxation times and tunnelling, and without four-phonon scattering. It may be far off, and counts as no value. In our test in DFT, five real crystals with modes of up to 110i cm⁻¹ came out at 0.3 to 1.9 times their measured conductivities.", "Its harmonic spectrum, by frozen waves, leaves it unsettled whether any mode is imaginary. The lowest came out at 2i cm⁻¹ at q = (0, 1/2, 1/2)."]}, "run_times": {"this_property": ["Drawing of randomly displaced supercells: 2 s on 4 vCPUs (AMD EPYC).", "r²SCAN single point, 130 runs: from 9 s (33 atoms, 24 k-points) to 33 s (55 atoms, 24 k-points) on 16 vCPUs (AMD EPYC), summing to 41 min.", "r²SCAN single point, 2 runs (33 atoms, 2×2×2 k-mesh): 9 to 18 s each on 4 vCPUs (AMD EPYC).", "r²SCAN DFPT permittivity and Born charges with their ground state (11 atoms, 96 k-points, 768-point k-mesh for the density and further k-points of its own for the field's response): 3.4 min on 16 vCPUs (AMD EPYC).", "phono3py, harmonic phonons, after a fit of force constants to given forces (11 atoms, 910 q-points): 56 s on 16 vCPUs (AMD EPYC).", "phono3py, phonon Boltzmann transport by relaxation times with three-phonon scattering, after a fit of force constants to given forces (11 atoms, 910 q-points): 2.7 min on 16 vCPUs (AMD EPYC).", "Together these used 13 vCPU-hours."]}}